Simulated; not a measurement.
{"formula": "Ge3Ir2Se3", "space_group": "R-3", "property": "band gap under pressure", "method": {"name": "r²SCAN, from cells of slightly less and more volume with the shape and atoms relaxed, at 0 K", "program": "dft", "known_error": "In our tests of r²SCAN on nine mostly stiff crystals without moments, the gap's dE/d ln V was on average 1.0 eV from the measured one and its dE/dP 7 meV per GPa, though a soft crystal's error per GPa can be many times that."}, "notes": ["The slopes leave out spin–orbit coupling, which can change them."], "structure": {"cell": {"a": 12.154, "c": 14.968}, "sites": [["Ge", "18f", 0.01, 0.1718, 0.3402], ["Ge", "18f", 0.0614, 0.6048, 0.6069], ["Ir", "6c", 0, 0, 0.2532], ["Ir", "18f", 0.001, 0.4974, 0.749], ["Se", "18f", 0.0241, 0.187, 0.8344], ["Se", "18f", 0.051, 0.5965, 0.0967]], "relaxed_in": "r²SCAN", "starting_structure": "a calculated one from the Materials Project"}, "values": {"gap_slope_with_pressure_meV_per_GPa": 22.9, "gap_slope_with_log_volume_eV": -2.76, "least_direct_gap_slope_with_log_volume_eV": -2.76, "hydrostatic_bulk_modulus_GPa": 120}, "ground_state": {"method": "r²SCAN", "program": "dft", "energy_above_hull_meV_per_atom": 0, "band_gap_eV": 0.99, "band_gap_with_spin_orbit_eV": 0.99, "magnetic_order": "none"}, "notes_on_the_results": {"notes": ["With 2% less and more volume (steps of 0.02 in ln V), and the shape and atoms relaxed, the pressure changes by +2.53 and −2.29 GPa, which is a bulk modulus of 120 GPa. Each 1% of volume changes a by 0.34% and c by 0.32%.", "The r²SCAN gap changes by +57 meV when squeezed and by −53 meV when stretched, so dE/d ln V is −2.76 eV and dE/dP is 22.9 meV per GPa.", "The gap stays direct, so the least direct gap has nearly the same slope.", "The remaining notes are on the crystal's structure and ground state.", "At its size, the gap in r²SCAN is typically 20 to 40% too narrow, by our tests, and can be under half the real one."]}, "run_times": {"this_property": ["r²SCAN relaxation in a fixed cell, 5 runs (32 atoms, 54 k-points): from 27 s (3 steps) to 48 s (5 steps) on 16 vCPUs (AMD EPYC), summing to 3.0 min.", "r²SCAN single point with band energies, 3 runs (32 atoms, bands at 8 k-points): from 13 s (3×3×3 k-mesh) to 18 s (54 k-points) on 16 vCPUs (AMD EPYC), summing to 44 s.", "Together these used 59 vCPU-minutes."]}}